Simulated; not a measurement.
{"series": "Core levels after adsorption of oxidants on bare GaN(10-10)", "what_changes": "the oxidant", "about": "These values are gathered from the members' own records, and the series may have further members that aren't given here. A pair of members is compared in the methods that have both. The methods disagree on it if two put it in opposite orders, each by more than any stated margin, and it's otherwise too close to tell if one is within that margin. Signs are counted likewise. A percentage is null where the mean size is within the margin. Agreement between methods doesn't show that they're right.", "quantities": [{"quantity": "O 1s binding energy from the clean face's vacuum level, in eV", "methods_and_checks": ["Plane-wave PAW DFT in VASP 6.6.1, as the difference of total energies with and without a core hole, corrected on a surface for the hole's periodic images. Each functional takes the same structure, which r²SCAN+rVV10 in our DFT code relaxed, mostly from a learned potential's proposal. Each element's binding energies are tied to one measured line, so the functionals' agreement on their size shows little, and it's their changes between members that test them. The runs have a frozen core, and on our test molecules r²SCAN's 2p shifts of Al, Si, P and S were on average 6 to 7% larger than all-electron PySCF's, by up to 0.6 eV, and some metals' were off by as large a share or more. A small shift whose initial- and final-state parts nearly cancel can be off by a larger one. A member with unlike atoms of an element gives the sort that its note names. Unless the quantity names an element, that atom can be of another element from one member to the next, as the one that binds comes first. Outside metals each face has its own zero, its vacuum level, so a change of binding energy between faces includes that of their potentials, and spectra wouldn't show it as it stands. Members can differ in their site and coverage, and their own records have the known errors."], "members": [{"member": "H2O2", "note": "1s of O in H2O2, bonded to H and O, and to Ga of the surface; its own record has a doubt; its sort is unchecked against measurements. Its energy was slow to settle, probably as electrons drifted into a level that the hole pulls down, so every functional's value may include some or all of that transfer.", "r²SCAN": 539.56, "HSE06": 539.77, "PBEsol": 539.64}, {"member": "O2", "note": "1s of O in O2, bonded to O, and to N of the surface; its own record has a doubt; its sort is unchecked against measurements. Its energy was slow to settle, probably as electrons drifted into a level that the hole pulls down, so every functional's value may include some or all of that transfer.", "r²SCAN": 537.97, "HSE06": 537.94, "PBEsol": 538.17}, {"member": "O3", "note": "1s of O in O3, bonded to O, and to N of the surface; its own record has a doubt; its sort is unchecked against measurements. Its energy was slow to settle, probably as electrons drifted into a level that the hole pulls down, so every functional's value may include some or all of that transfer.", "r²SCAN": 537.94, "HSE06": 538.04, "PBEsol": 538.02}, {"member": "N2O", "note": "1s of O in N2O, bonded to N, and to Ga of the surface; its sort is unchecked against measurements", "r²SCAN": 536.4, "HSE06": 536.36, "PBEsol": 536.57}, {"member": "CO2", "note": "1s of O in CO2, bonded to C, and to Ga of the surface; its sort is unchecked against measurements", "r²SCAN": 536.53, "HSE06": 536.5, "PBEsol": 536.62}], "agreement": {"margin": 0.1, "all methods": {"on_each_member's_sign": {"agree": 5, "disagree": 0}, "on_each_pair's_order": {"agree": 8, "disagree": 0, "too_close_to_tell": 2}}, "HSE06 against r²SCAN": {"on_each_member's_sign": {"agree": 5, "disagree": 0}, "on_each_pair's_order": {"agree": 9, "disagree": 0, "too_close_to_tell": 1}, "mean_difference": 0.042, "mean_absolute_difference_as_percent_of_the_mean_size": 0.0, "mean_absolute_difference_in_changes_between_members_as_percent_of_their_mean_size": 8.1}, "PBEsol against r²SCAN": {"on_each_member's_sign": {"agree": 5, "disagree": 0}, "on_each_pair's_order": {"agree": 8, "disagree": 0, "too_close_to_tell": 2}, "mean_difference": 0.124, "mean_absolute_difference_as_percent_of_the_mean_size": 0.0, "mean_absolute_difference_in_changes_between_members_as_percent_of_their_mean_size": 4.3}}}, {"quantity": "shift of the named atom's line from the free molecule's, in eV", "methods_and_checks": ["Plane-wave PAW DFT in VASP 6.6.1, as the difference of total energies with and without a core hole, corrected on a surface for the hole's periodic images. Each functional takes the same structure, which r²SCAN+rVV10 in our DFT code relaxed, mostly from a learned potential's proposal. Each element's binding energies are tied to one measured line, so the functionals' agreement on their size shows little, and it's their changes between members that test them. The runs have a frozen core, and on our test molecules r²SCAN's 2p shifts of Al, Si, P and S were on average 6 to 7% larger than all-electron PySCF's, by up to 0.6 eV, and some metals' were off by as large a share or more. A small shift whose initial- and final-state parts nearly cancel can be off by a larger one. A member with unlike atoms of an element gives the sort that its note names. Unless the quantity names an element, that atom can be of another element from one member to the next, as the one that binds comes first. Outside metals each face has its own zero, its vacuum level, so a change of binding energy between faces includes that of their potentials, and spectra wouldn't show it as it stands. Members can differ in their site and coverage, and their own records have the known errors."], "members": [{"member": "H2O2", "note": "1s of O in H2O2, bonded to H and O, and to Ga of the surface; counted from free H2O2's O bonded to H and O; its own record has a doubt; its sort is unchecked against measurements. Its energy was slow to settle, probably as electrons drifted into a level that the hole pulls down, so every functional's value may include some or all of that transfer.", "r²SCAN": -1.31, "HSE06": -1.12, "PBEsol": -1.33}, {"member": "O3", "note": "1s of O in O3, bonded to O, and to N of the surface; counted from free O3's O bonded to O; its own record has a doubt; its sort is unchecked against measurements. Its energy was slow to settle, probably as electrons drifted into a level that the hole pulls down, so every functional's value may include some or all of that transfer.", "r²SCAN": -3.81, "HSE06": -3.72, "PBEsol": -3.75}, {"member": "N2O", "note": "1s of O in N2O, bonded to N, and to Ga of the surface; counted from free N2O's O bonded to N; its sort is unchecked against measurements", "r²SCAN": -5.41, "HSE06": -5.33, "PBEsol": -5.25}, {"member": "CO2", "note": "1s of O in CO2, bonded to C, and to Ga of the surface; counted from free CO2's O bonded to C; its sort is unchecked against measurements", "r²SCAN": -4.91, "HSE06": -4.93, "PBEsol": -4.81}], "agreement": {"margin": 0.1, "all methods": {"on_each_member's_sign": {"agree": 4, "disagree": 0}, "on_each_pair's_order": {"agree": 6, "disagree": 0}}, "HSE06 against r²SCAN": {"on_each_member's_sign": {"agree": 4, "disagree": 0}, "on_each_pair's_order": {"agree": 6, "disagree": 0}, "mean_difference": 0.085, "mean_absolute_difference_as_percent_of_the_mean_size": 2.5, "mean_absolute_difference_in_changes_between_members_as_percent_of_their_mean_size": 4.8}, "PBEsol against r²SCAN": {"on_each_member's_sign": {"agree": 4, "disagree": 0}, "on_each_pair's_order": {"agree": 6, "disagree": 0}, "mean_difference": 0.075, "mean_absolute_difference_as_percent_of_the_mean_size": 2.2, "mean_absolute_difference_in_changes_between_members_as_percent_of_their_mean_size": 4.3}}}, {"quantity": "shift from the substrate's own line, of a surface atom that the species has changed, in eV", "methods_and_checks": ["Plane-wave PAW DFT in VASP 6.6.1, as the difference of total energies with and without a core hole, corrected on a surface for the hole's periodic images. Each functional takes the same structure, which r²SCAN+rVV10 in our DFT code relaxed, mostly from a learned potential's proposal. Each element's binding energies are tied to one measured line, so the functionals' agreement on their size shows little, and it's their changes between members that test them. The runs have a frozen core, and on our test molecules r²SCAN's 2p shifts of Al, Si, P and S were on average 6 to 7% larger than all-electron PySCF's, by up to 0.6 eV, and some metals' were off by as large a share or more. A small shift whose initial- and final-state parts nearly cancel can be off by a larger one. A member with unlike atoms of an element gives the sort that its note names. Unless the quantity names an element, that atom can be of another element from one member to the next, as the one that binds comes first. Outside metals each face has its own zero, its vacuum level, so a change of binding energy between faces includes that of their potentials, and spectra wouldn't show it as it stands. Members can differ in their site and coverage, and their own records have the known errors."], "members": [{"member": "H2O2", "note": "2p3/2 of surface Ga bonded to 3 N, and to O of the species; its sort is unchecked against measurements", "r²SCAN": 0.47, "HSE06": 0.53, "PBEsol": 0.44}, {"member": "O2", "note": "2p3/2 of surface Ga bonded to 3 N, and to O of the species; its sort is unchecked against measurements", "r²SCAN": 0.48, "HSE06": 0.54, "PBEsol": 0.45}, {"member": "O3", "note": "2p3/2 of surface Ga bonded to 3 N, and to O of the species; its sort is unchecked against measurements", "r²SCAN": 0.45, "HSE06": 0.51, "PBEsol": 0.42}, {"member": "N2O", "note": "2p3/2 of surface Ga bonded to 3 N, and to O of the species; its sort is unchecked against measurements", "r²SCAN": 0.42, "HSE06": 0.49, "PBEsol": 0.39}, {"member": "CO2", "note": "2p3/2 of surface Ga bonded to 3 N, and to O of the species; the mean of 1 at 0.55 and 1 at 1.09 in r²SCAN; its sort is unchecked against measurements", "r²SCAN": 0.82, "HSE06": 0.92, "PBEsol": 0.75}], "agreement": {"margin": 0.1, "all methods": {"on_each_member's_sign": {"agree": 5, "disagree": 0}, "on_each_pair's_order": {"agree": 4, "disagree": 0, "too_close_to_tell": 6}}, "HSE06 against r²SCAN": {"on_each_member's_sign": {"agree": 5, "disagree": 0}, "on_each_pair's_order": {"agree": 4, "disagree": 0, "too_close_to_tell": 6}, "mean_difference": 0.07, "mean_absolute_difference_as_percent_of_the_mean_size": 13.3, "mean_absolute_difference_in_changes_between_members_as_percent_of_their_mean_size": 10.8}, "PBEsol against r²SCAN": {"on_each_member's_sign": {"agree": 5, "disagree": 0}, "on_each_pair's_order": {"agree": 4, "disagree": 0, "too_close_to_tell": 6}, "mean_difference": -0.038, "mean_absolute_difference_as_percent_of_the_mean_size": 7.2, "mean_absolute_difference_in_changes_between_members_as_percent_of_their_mean_size": 9.6}}}]}